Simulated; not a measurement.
{"formula": "Sr3In2P4", "space_group": "Pnnm", "property": "electric field gradients and quadrupole couplings", "method": {"name": "r²SCAN+rVV10", "program": "dft", "known_error": "In our tests on 74 crystals, 83 quadrupole couplings of various elements lay typically 10% from the measured ones, and within 25% four times in five, though small ones can be far off."}, "notes": ["The gradients are for atoms at rest. Vzz is the tensor's principal value of largest size. A coupling is the size of eQVzz/h, for the isotope's tabulated quadrupole moment Q (Stone, IAEA, INDC(NDS)-0833, 2021). A site's number counts its element's sites in the structure's order.", "Spin–orbit coupling is left out, which can move the gradients at and beside In. In our tests it moved some heavy elements' by next to nothing, and Bi's in Bi₂Se₃ by over half."], "caution": "Some of these results are doubtful; see the notes after them.", "structure": {"cell": {"a": 6.848, "b": 16.292, "c": 4.297}, "sites": [["Sr", "2a", 0, 0, 0], ["Sr", "4g", 0.2882, 0.1985, 0], ["In", "4g", 0.1341, 0.4146, 0], ["P", "4g", 0.2388, 0.5676, 0], ["P", "4g", 0.2455, 0.8339, 0]], "relaxed_in": "r²SCAN+rVV10", "starting_structure": "a calculated one from the Materials Project"}, "values": {"sites": {"Sr1": {"Vzz_1e21_V_per_m2": 3.6, "asymmetry": 0.93, "isotope": "87Sr", "quadrupole_coupling_size_MHz": 26.5, "highest_NQR_line_MHz": 4.09}, "Sr2": {"Vzz_1e21_V_per_m2": 4.61, "asymmetry": 0.13, "isotope": "87Sr", "quadrupole_coupling_size_MHz": 34.0, "highest_NQR_line_MHz": 5.65}, "In": {"Vzz_1e21_V_per_m2": -3.47, "asymmetry": 0.67, "Vzz_axis": "at 39° to its shortest bond (to P)", "isotope": "115In", "quadrupole_coupling_size_MHz": 64.9, "highest_NQR_line_MHz": 10.4}, "P1": {"Vzz_1e21_V_per_m2": -7.63, "asymmetry": 0.23}, "P2": {"Vzz_1e21_V_per_m2": -5.57, "asymmetry": 0.87}}}, "ground_state": {"method": "r²SCAN+rVV10", "program": "dft", "energy_above_hull_meV_per_atom": 0, "magnetic_order": "none"}, "notes_on_the_results": {"notes": ["By Löwdin's projections, In's p orbital along the axis of Vzz holds 0.62 electrons, and the two across it 0.56 each on average. These counts move charge from anions to cations, so they compare only between sites with like neighbours, and to about 0.03 electron. So small an imbalance says little about the gradient.", "Where the asymmetry is near 1, Vzz's sign and axis say little.", "The remaining notes are on the crystal's structure and ground state.", "Learned potentials relaxed some other structures of this formula and put them higher, and DFT didn't calculate them, so one may still be lower.", "At its size, the gap in r²SCAN+rVV10 is typically 20 to 40% too narrow, by our tests, and can be under half the real one."]}, "run_times": {"this_property": ["r²SCAN+rVV10 single point with electric field gradients (18 atoms, 84 k-points): 11 s on 16 vCPUs (AMD EPYC).", "r²SCAN+rVV10 single point (18 atoms, 84 k-points): 8 s on 16 vCPUs (AMD EPYC).", "Together these used 5.1 vCPU-minutes."]}}